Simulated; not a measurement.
{"formula": "K5AsS4Br2", "space_group": "Amm2", "property": "effective masses", "method": {"name": "r²SCAN+rVV10 without spin–orbit coupling or phonons, as the bare bands' conductivity masses, averaged over each edge's carriers at 300 K", "program": "The DFT code and BoltzTraP2 26.3.1", "known_error": "In our tests against HSE06 with spin–orbit coupling, r²SCAN's mean masses were 8% off for the electrons of 12 semiconductors and 13% off for the holes of nine, which were mostly too light."}, "notes": ["A carrier's mass is the harmonic mean over directions.", "The distance to the next band is the least at one k-point, among the states within 0.1 eV of the edge.", "Values are capped at 50 mₑ. A heavier mass is only rough, and the interpolation's noise can make it far too light.", "Coordinates of k are in the reciprocal axes of the conventional cell.", "The remaining notes are on the crystal's structure and ground state.", "The gap in r²SCAN+rVV10 is typically 20 to 30% too narrow, by our tests."], "structure": {"cell": {"a": 9.571, "b": 10.552, "c": 7.639}, "sites": [["K", "2a", 0, 0, 0], ["K", "8f", 0.2682, 0.1937, 0.4712], ["As", "2b", 0.5, 0, 0.9452], ["S", "4c", 0.3147, 0, 0.1111], ["S", "4e", 0.5, 0.1644, 0.7738], ["Br", "4d", 0, 0.2285, 0.7247]], "relaxed_in": "r²SCAN+rVV10", "starting_structure": "a calculated one from the Alexandria database"}, "values": {"electron_mass_mₑ": 1.9, "electron_masses_by_direction_mₑ": {"along b": 0.96, "along c": 2.0, "along a": 18}, "electron_density_of_states_mass_mₑ": 2.3, "effective_density_of_conduction_states_at_300_K_per_cm3": 8.9e+19, "conduction_bottom_at": "zone-boundary point k = (0, 1, 0)", "distance_to_the_next_conduction_band_eV": 1.78, "hole_mass_mₑ": 2.7, "hole_masses_by_direction_mₑ": {"along b": 1.5, "along c": 2.3, "along a": "over 50"}, "hole_density_of_states_mass_mₑ": 3.9, "effective_density_of_valence_states_at_300_K_per_cm3": 1.9e+20, "valence_top_at": "zone-boundary point k = (0.5, 1, 0)", "distance_to_the_next_valence_band_eV": 0.07}, "ground_state": {"method": "r²SCAN+rVV10", "program": "dft", "energy_above_hull_meV_per_atom": 62, "magnetic_order": "none"}, "notes_on_the_results": {"notes": ["The valence band comes within 0.02 eV of its top at the zone-boundary point k = (0, 1, 0) too.", "Holes, whose edge lies at the zone-boundary point k = (0.5, 1, 0): 1.51 mₑ along b, 2.34 along c and 300 along a, with a harmonic mean of 2.74. Their band comes within 0.02 eV of that edge at the zone-boundary point k = (0, 1, 0), where the gap counts as direct. Their density-of-states mass, with all bands and valleys, is 3.90 mₑ. At the edge's own wavevector, the next band lies 0.16 eV lower. Among the states within 0.1 eV of the edge, that vertical distance falls to about 0.07 eV."]}, "run_times": {"this_property": ["r²SCAN+rVV10 single point with band energies, 5 runs (12 atoms, 32 k-points): from 8 s (bands at 154 k-points) to 46 s (bands at 320 k-points) on 16 vCPUs, summing to 2.3 min.", "BoltzTraP2, band interpolation and Boltzmann transport (12 atoms, 4 bands, 316 irreducible k-points): 3 s on 4 vCPUs (AMD EPYC).", "Together these used 37 vCPU-minutes."]}}